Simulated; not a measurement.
{"formula": "Ag3AsO4", "space_group": "P-43n", "property": "orbital make-up of the electronic states", "method": {"name": "r²SCAN, with Löwdin's projections of the states", "program": "our DFT code", "known_error": "In our tests on 61 crystals, our DFT code and VASP agreed within 0.05 eV on a centre and 1 point on a share nine times in ten, but another choice of orbitals often changes a share by 10 to 60% of itself, and typically moves a centre by 0.1 eV, or by 0.3 for an early metal's d and 0.7 for a metal's p."}, "notes": ["Our DFT code projects the states on free atoms' orbitals, made orthogonal by Löwdin's method, and our own script averages over energy, so counts and shares are approximate.", "A shell's centre is the mean energy of the middle 80% of its filled states, over all its element's atoms, and its marks are the means around their 10% and 90% points. Its count includes its share of the bonds, so a formally empty shell has one too.", "What a shell has below the lowest energy that is counted, as in the 2s bands of N, O and F, is left out, so its count can be short.", "Energies are from the valence-band top, and states are counted down to −12 eV, or −17 for As 4s. A shell may have gaps between its marks, so its centre is a mean and needn't be a level. Weight in a distant band can pull a mark far out, and the centre too.", "The shares of the highest filled and the lowest empty state are means over any states that are degenerate with them. Those within 0.3 eV can differ, since a flatter band nearby can outweigh that state.", "The remaining notes are on the crystal's structure and ground state.", "A real form can lie above another if it is made at high pressure or temperature. DFT can also misrank two forms, as r²SCAN puts rutile above anatase, and hcp Co above bcc.", "r²SCAN puts Cu's and Ag's filled d levels too high, so such a compound's gap is typically 0.8 to 1.5 eV too narrow, and can close."], "caution": "Some of these results are doubtful; see the notes after them.", "structure": {"cell": {"a": 6.139}, "sites": [["Ag", "6c", 0.25, 0.5, 0], ["As", "2a", 0, 0, 0], ["O", "8e", 0.1601, 0.1601, 0.1601]], "relaxed_in": "r²SCAN", "starting_structure": "a calculated one from the Materials Project"}, "values": {"filled_shells": {"Ag 4d": {"electrons_per_atom": 9.9, "centre_eV": -2.2, "lower_mark_eV": -3.9, "upper_mark_eV": -0.9}, "As 4s": {"electrons_per_atom": 0.5, "centre_eV": -9.63, "lower_mark_eV": -9.7, "upper_mark_eV": -8.2}, "As 4p": {"electrons_per_atom": 1.2, "centre_eV": -6.08, "lower_mark_eV": -6.6, "upper_mark_eV": -2.7}, "O 2p": {"electrons_per_atom": 5.0, "centre_eV": -4.04, "lower_mark_eV": -6.9, "upper_mark_eV": -1.0}}, "shares_within_0.3_eV_of_the_valence_band_top_percent": {"Ag 4d": 53, "O 2p": 45, "the rest": 2}, "shares_within_0.3_eV_of_the_conduction_band_bottom_percent": {"Ag 4d": 9, "O 2p": 8, "As 4s": 4, "the rest": 78}, "shares_of_the_highest_filled_state_percent": {"Ag 4d": 51, "O 2p": 49, "the rest": 1}, "shares_of_the_lowest_empty_state_percent": {"Ag 4d": 9, "As 4s": 5, "O 2p": 1, "the rest": 85}}, "ground_state": {"method": "r²SCAN", "program": "our DFT code", "energy_above_hull_meV_per_atom": 9, "magnetic_order": "none"}, "notes_on_the_results": {"notes": ["The rest of the states lies in shells that aren't named, such as most elements' outer s, or in no orbital, as between the atoms. At the conduction-band bottom it is so large that the named shells are a poor description. Most metals' empty p shells aren't projected on, so their neighbours' counts and shares take in part of that weight.", "The remaining notes are on the crystal's structure and ground state.", "The crystal lies 9 meV per atom above another structure of this formula, one built by analogy with a form of Ag₃VO₄, in space group C2/c."]}, "run_times": {"this_property": ["Our DFT code, r²SCAN single point with density of states (16 atoms, 6×6×6 k-mesh, 9×9×9 k-mesh for the density of states): 18 s on 16 vCPUs (AMD EPYC)."]}}